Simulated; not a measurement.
{"formula": "C4S6", "space_group": "P2_1/c", "property": "orbital make-up of the electronic states", "method": {"name": "r²SCAN+rVV10, with Löwdin's projections of the states", "program": "our DFT code", "known_error": "In our tests on 61 crystals, our DFT code and VASP agreed within 0.05 eV on a centre and 1 point on a share nine times in ten, but another choice of orbitals often changes a share by 10 to 60% of itself, and typically moves a centre by 0.1 eV, or by 0.3 for an early metal's d and 0.7 for a metal's p."}, "notes": ["Our DFT code projects the states on free atoms' orbitals, made orthogonal by Löwdin's method, and our own script averages over energy, so counts and shares are approximate.", "A shell's centre is the mean energy of the middle 80% of its filled states, over all its element's atoms, and its marks are the means around their 10% and 90% points. Its count includes its share of the bonds, so a formally empty shell has one too.", "Energies are from the valence-band top, and states are counted down to −17 eV. A shell may have gaps between its marks, so its centre is a mean and needn't be a level. Weight in a distant band can pull a mark far out, and the centre too.", "The shares of the highest filled and the lowest empty state are means over any states that are degenerate with them. Those within 0.3 eV can differ, since a flatter band nearby can outweigh that state.", "The rest of the states lies in shells that aren't named, such as most elements' outer s, or in no orbital, as between the atoms.", "The remaining notes are on the crystal's structure and ground state.", "A real form can lie above another if it is made at high pressure or temperature. DFT can also misrank two forms, as r²SCAN puts rutile above anatase, and hcp Co above bcc."], "caution": "The crystal's structure or ground state is in some doubt; see the notes after the results.", "structure": {"cell": {"a": 5.746, "b": 6.675, "c": 10.449, "beta": 108.72}, "sites": [["C", "4e", 0.0745, 0.0068, 0.4607], ["C", "4e", 0.2141, 0.6883, 0.6035], ["S", "4e", 0.0282, 0.2098, 0.3531], ["S", "4e", 0.2892, 0.6811, 0.9784], ["S", "4e", 0.3657, 0.0119, 0.179]], "relaxed_in": "r²SCAN+rVV10", "starting_structure": "a measured one from the Crystallography Open Database"}, "values": {"filled_shells": {"C 2p": {"electrons_per_atom": 3.1, "centre_eV": null, "lower_mark_eV": null, "upper_mark_eV": -2.7}, "S 3p": {"electrons_per_atom": 3.9, "centre_eV": -3.82, "lower_mark_eV": -8.6, "upper_mark_eV": -0.6}}, "shares_within_0.3_eV_of_the_valence_band_top_percent": {"S 3p": 79, "C 2p": 19, "the rest": 1}, "shares_within_0.3_eV_of_the_conduction_band_bottom_percent": {"S 3p": 48, "C 2p": 42, "the rest": 10}, "shares_of_the_highest_filled_state_percent": {"S 3p": 79, "C 2p": 20, "the rest": 1}, "shares_of_the_lowest_empty_state_percent": {"S 3p": 48, "C 2p": 43, "the rest": 8}}, "ground_state": {"method": "r²SCAN+rVV10", "program": "our DFT code", "energy_above_hull_meV_per_atom": 315, "magnetic_order": "none"}, "notes_on_the_results": {"notes": ["Part of C 2p lies far down, among the s bands, which pull its lower mark down to −14.5 eV, and can pull its centre too, which comes out at −7.25 eV, so neither is given as a value.", "The remaining notes are on the crystal's structure and ground state.", "Another structure of this formula, one from the Materials Project in space group P2_1/c too, made of separate C₄S₆ molecules whose atoms are bonded differently, lies 35 meV per atom below the crystal.", "In our tests on crystals of molecules, so narrow a gap in r²SCAN+rVV10 was typically 25 to 40% narrower than HSE06's, which may itself be too narrow."]}, "run_times": {"this_property": ["Our DFT code, r²SCAN+rVV10 single point with density of states (20 atoms, 60 k-points, 540-point k-mesh for the density of states): 49 s on 16 vCPUs (Intel Xeon)."]}}